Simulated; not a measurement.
{"formula": "Y3PdZn", "space_group": "Fmmm", "property": "Bader charges", "method": {"name": "r²SCAN, with Bader's analysis of the density", "program": "our DFT code", "known_error": "In our tests on over 100 crystals, our DFT code's and VASP's mean charges of an element differed by 0.01 e in the median, and by about 0.3 e at most, in perchlorates, where our DFT code's match a calculation with all the electrons."}, "notes": ["Sites are numbered by element in the order of the structure's list, and are given only where an element's atoms differ by 0.05 e or more.", "A Bader charge is not an oxidation state: in a salt it's usually smaller, and in an alloy it also counts how the atoms share the space.", "Our own script averages the atoms' charges, and gives any maximum of the density on a bond between two like atoms of a non-metal or metalloid to those atoms."], "caution": "Some of these results are doubtful; see the notes after them.", "values": {"mean_charges_e": null}, "structure": {"cell": {"a": 6.426, "b": 9.254, "c": 16.42}, "sites": [["Y", "8i", 0, 0, 0.1962], ["Y", "16m", 0, 0.1835, 0.401], ["Pd", "8f", 0.25, 0.25, 0.25], ["Zn", "8g", 0.1893, 0, 0]], "relaxed_in": "r²SCAN", "starting_structure": "a calculated one from the Alexandria database"}, "ground_state": {"method": "r²SCAN", "program": "our DFT code", "energy_above_hull_meV_per_atom": 78, "magnetic_order": "ferromagnetic", "kind_of_order_is_decided_in_this_method": false}, "notes_on_the_results": {"notes": ["A run for this analysis departs from the ground state's: a moment differs by 0.15 μB. So one of the two isn't converged, or they are in different states. For that reason its figures, which follow, don't count as the crystal's values.", "Bader charges, in e, as each element's mean: Y +1.32, Pd −2.28 and Zn −1.69.", "Where an element's atoms differ, their charges by site are: Y1 +1.48 and Y2 +1.24.", "The atoms' regions have mean volumes, in Å³, of: Y 19.4, Pd 32.5 and Zn 31.4.", "The remaining notes are on the crystal's structure and ground state.", "DFT often gives a metal weak moments that the real one lacks, so this one's may not be real."]}, "run_times": {"this_property": ["Our DFT code, r²SCAN single point with Bader charges (10 atoms, 351 k-points, spin-polarised): 79 s on 16 vCPUs (Intel Xeon)."]}}